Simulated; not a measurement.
{"formula": "RbAg2TiCl8", "space_group": "P-1", "property": "relaxed structure and formation energy", "method": {"name": "r²SCAN+rVV10", "program": "dft", "known_error": "On compounds with a large volume per atom in our tests, it missed measured formation enthalpies by 0.06 eV per atom and volumes by 1.7% on average. Its competing phases and elements may have used any of our builds. Put on one zero, their energies agreed within 0.13 meV per atom in nine of ten, but about one magnetic run in fifty ended in another state."}, "notes": ["DFT took every step of the relaxation. No distortion of lower symmetry was looked for, except any that an order of spins or orbitals brings, so the crystal may be unstable against one.", "The hull is built from a list of measured and predicted phases of these elements, in the same method. Most of those were relaxed by a learned potential and then loosely by DFT, which in a few left the potential's cell as it was.", "In our tests the cohesive energies of 22 transition metals missed by 0.4 eV per atom on average, and a compound carries its elements' errors in proportion.", "The states at the Fermi level are averaged over about 0.1 eV.", "A label such as Cl1 counts that element's sites, in the structure's order.", "Our list of phases has no other structure of this formula, so none was compared."], "caution": "Some of these results are doubtful; see the notes after them.", "values": {"formation_energy_eV_per_atom": -1.422, "energy_above_hull_meV_per_atom": 62, "cohesive_energy_eV_per_atom": 3.3, "band_gap_eV": 0.0, "states_at_fermi_level_per_eV_per_atom": 0.2, "unenhanced_sommerfeld_coefficient_mJ_per_K2_per_mol_of_atoms": 0.47, "density_g_per_cm3": 3.47, "volume_Å3_per_atom": 25.23, "magnetic_order": "none", "dimensions_of_bonding": 3, "is_polar": false, "nearest_neighbours_Å": {"Ti–Cl": 2.31, "Ag–Cl": 2.48, "Rb–Cl": 3.22}, "neighbours": {"Rb": "10 Cl at 3.22 to 3.63 Å [2 more Cl at 4.28 Å]", "Ag": "6 Cl at 2.48 to 3.10 Å [1 more Cl at 3.47 Å]", "Ti": "6 Cl (2 at 2.31, 2 at 2.33 and 2 at 2.40 Å) [TiCl₆ octahedron]", "Cl1": "1 Ti at 2.31 Å, 1 Ag at 3.10 Å and 1 Rb at 3.22 Å", "Cl2": "2 Ag at 2.48 and 2.51 Å (90° apart) and 2 Rb at 3.51 and 3.52 Å", "Cl3": "1 Ti at 2.40 Å and 2 Ag at 2.59 and 2.83 Å", "Cl4": "1 Ti at 2.33 Å, 1 Ag at 3.01 Å (Ti–Cl–Ag 94°) and 2 Rb at 3.43 and 3.63 Å"}, "shortest_distances_of_other_pairs_Å": {"Ag–Ag": 3.55, "Ag–Ti": 3.69}, "lowest_mixture_of_other_formulas": [{"formula": "Rb2TiCl6", "space_group": "Fm-3m", "share_of_atoms": 0.375, "formation_energy_eV_per_atom": -2.192, "structure_is_from": "the Materials Project"}, {"formula": "Ag3Cl5", "space_group": "C2/m", "share_of_atoms": 0.222, "formation_energy_eV_per_atom": -0.621, "structure_is_by_analogy": true}, {"formula": "TiCl4", "space_group": "C2/c", "share_of_atoms": 0.208, "formation_energy_eV_per_atom": -1.897, "structure_is_by_analogy": true}, {"formula": "Ag3Cl4", "space_group": "P-1", "share_of_atoms": 0.194, "formation_energy_eV_per_atom": -0.66, "structure_is_by_analogy": true}], "energy_above_that_mixture_meV_per_atom": 62}, "structure": {"cell": {"a": 6.269, "b": 6.416, "c": 7.679, "alpha": 93.24, "beta": 100.59, "gamma": 86.73}, "sites": [["Rb", "1a", 0, 0, 0], ["Ag", "2i", 0.5001, 0.495, 0.7689], ["Ti", "1f", 0.5, 0, 0.5], ["Cl", "2i", 0.1881, 0.8266, 0.3865], ["Cl", "2i", 0.216, 0.4839, -0.0407], ["Cl", "2i", 0.2903, 0.326, 0.4783], ["Cl", "2i", 0.436, 0.9631, 0.7858]], "relaxed_in": "r²SCAN+rVV10", "before_relaxation": {"source": "a calculated one from the Alexandria database", "space_group": "P-1", "cell": {"a": 6.587, "b": 6.604, "c": 8.576, "alpha": 93.32, "beta": 107.61, "gamma": 93.01}, "sites": [["Rb", "1a", 0, 0, 0], ["Ag", "2i", 0.4066, 0.4974, 0.7903], ["Ti", "1f", 0.5, 0, 0.5], ["Cl", "2i", 0.176, 0.8256, 0.3684], ["Cl", "2i", 0.2235, 0.5222, 0.0023], ["Cl", "2i", 0.3174, 0.3007, 0.5191], ["Cl", "2i", 0.4682, 0.9069, 0.7591]]}}, "notes_on_the_results": {"notes": ["The crystal's relaxation moved far from the starting structure.", "Through its 6 Cl, Ag shares edges with 2 Ag and 2 Ti. Through its 6 Cl, Ti shares edges with 4 Ag. That count leaves out Rb.", "The formation energy is relative to bcc Rb, fcc Ag, ω-Ti (lower in r²SCAN+rVV10 than its usual form) and Cl₂ molecules.", "The TiCl₄ in the mixture lies 12 meV per atom below a measured form, which is in space group P2_1/c (COD 2201249).", "No lower state came from starting with parallel or opposed spins.", "Its Fermi level lies about 0.3 eV below a gap of about 1.1 eV, with 1 hole between them for every 12 atoms.", "By the formula's charges, there are holes on its Ag or its anions, which r²SCAN+rVV10 may spread too far. So the real crystal may have moments or a gap, as most other salts with such holes do in our calculations."]}, "run_times": {"relaxation_and_ground_state": ["The learned potential PET-MAD, first guess at the structure, which DFT may not use (12 atoms): 19 s on 4 vCPUs (AMD EPYC).", "r²SCAN+rVV10 single point, 36 runs: from 3 s (12 atoms, 72 k-points, light settings) to 29 s (24 atoms, 160 k-points, spin-polarised) on 16 vCPUs (AMD EPYC), summing to 5.7 min.", "r²SCAN+rVV10 relaxation, 6 runs (12 atoms): from 7 s (60 k-points, spin-polarised, 2 steps) to 23 s (120 k-points, spin-polarised, 7 steps) on 16 vCPUs (AMD EPYC), summing to 88 s.", "r²SCAN+rVV10 single point with band energies (12 atoms, 160 k-points, bands at 427 k-points): 12 s on 16 vCPUs (AMD EPYC).", "Together these used 2.0 vCPU-hours."]}}